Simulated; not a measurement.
{"material": "amorphous SiO₂/largely crystalline HfO₂ with an oxide layer of Tc", "family": "dipole layers between amorphous silica and largely crystalline hafnia", "design": {"dopant": "Tc", "codopant": null, "share": 50}, "added_cations_1e14_per_cm2": {"Tc": 7.26}, "method": "Learned potentials made this structure. NEP89 quenched the two films, and PET-MAD relaxed them, and then, with every mass set to 25 u, melted the middle of the stack at 5000 K, held it at 3200 K for 4.5 ps, cooled it to 1400 K in 9 ps and then to 100 K, and relaxed it. r²SCAN at 500 eV (PAW, Γ point, dipole correction) then relaxed it for up to 12 steps, towards 0.12 eV/Å. Atoms tagged 0 stayed where the potentials put them, and those tagged 2 moved as one body. The undoped stacks' and crystalline oxides' values were calculated beforehand in the DFT code, with the same PAW files. A threshold shift is the vacuum step of a blank, which is the same stack with a layer of HfO₂, less this stack's. In trials with Tc alone, no chain of bonds joined the silica to the hafnia in 8 of 11 cells. The shift of such a cell is that of two separate faces with the oxide between them, and not of a bonded gate stack.", "check_against_measurements": "This method missed its check: for six elements, differences between mean shifts were 0.32 V off, where 0.25 was allowed and predicting no change gives 0.44. That supports a large change's direction, and not its size. The other quantities are unchecked. No measured shift was compared for Tc.", "limits": "There is no silicon channel, gate metal or fixed charge, and the layer was put at the interface by hand. The potentials have no explicit long-range electrostatics. PET-MAD's energies favour large dipoles more than r²SCAN's do, so it probably exaggerates differences between layers. The slab's free faces can set its gap. The melt's height is fixed by an assumed volume for each oxide, which the added thickness mostly repeats.", "note": "This is one small glass. Its step scatters from glass to glass by 0.6 to 1.2 V, depending on the layer, so only the mean of many is a prediction. A state's shares are as the DFT code divides it among the atoms, and another division would give other shares.", "zero_of_the_shifts": "The blank only adds HfO₂ to HfO₂, which should shift nothing, yet its vacuum step lies 0.26 ± 0.05 V from that of the stack with no layer, for an unknown cause. So the zero of these shifts is unsure by about that much, and those from the blank were mostly more negative than the measured ones.", "r2SCAN": {"vacuum_step_hafnia_less_silica_eV": -1.096, "slab_gap_eV": 1.427, "highest_filled_state_shares": {"O": 0.96, "Si": 0.0, "Hf": 0.04, "Tc": 0.0}, "lowest_empty_state_shares": {"O": 0.47, "Si": 0.02, "Hf": 0.0, "Tc": 0.52}, "threshold_shift_V": -0.584, "largest_force_left_eV_per_angstrom": 0.119, "dopants": {"Tc": {"effective_coordination_number": 3.83, "oxygen_bond_angstrom": 1.715, "share_of_its_oxygens_on_Si": 0.18, "share_of_its_oxygens_on_Hf": 0.27}}, "Si_O_Si_bridges": 45, "oxygens_on_one_Si": 6, "O_O_bonds": 0}, "structure_from_the_learned_potentials": {"cell_angstrom": [10.5, 10.5, 33.0], "elements": "O O Si O O Si O Si Si O O O Si O O O O O O O O O O Si O O O O O Si Si O Si Si O O O O Si O O O O Si Si O Si Si Si O O Si Si O Si O O O Si O O O Si O Si O O Si O O O Si O O Hf O O O Hf O Hf O O O O O O Hf O O Hf O O O O O Hf O Hf O Hf O Hf O Hf Hf O Hf Hf Hf O Hf O O Hf O O Hf O Hf O Hf O O O O O O O O Hf Hf O Hf O O O O Hf O Hf O O O O O Tc O Tc O O O Tc Tc O Tc O O O O O O O O O Tc O O O O O O O Tc O O O O Tc O", "tags": "101110010000011110111100011001100101111000100010100000101101001000011010121221211211122112111121122211222212222121212122112212211112111222211212111111111111111111111111111111111111", "positions_angstrom": [[6.692, 7.802, 11.642], [4.267, 9.809, 9.087], [1.876, 2.827, 10.812], [10.029, 3.04, 14.132], [0.628, 2.317, 11.725], [1.011, 0.326, 7.04], [6.202, 9.382, 7.166], [7.822, 0.283, 12.155], [4.406, 6.244, 7.508], [1.91, 1.123, 5.938], [3.037, 5.492, 7.899], [6.726, 3.792, 5.479], [10.164, 8.204, 6.927], [1.078, 6.316, 10.292], [6.064, 0.97, 20.065], [4.15, 6.752, 15.43], [8.735, 3.357, 11.79], [7.624, 4.59, 7.897], [2.586, 9.376, 10.898], [6.716, 10.056, 13.085], [0.972, 5.952, 12.91], [2.683, 1.437, 10.342], [8.337, 10.475, 8.157], [10.288, 6.881, 9.468], [7.386, 8.302, 9.205], [1.551, 3.659, 9.464], [8.476, 9.661, 11.182], [5.408, 3.419, 7.76], [9.9, 5.67, 8.462], [3.0, 8.364, 12.112], [6.076, 8.568, 12.947], [10.489, 1.35, 7.745], [3.357, 1.663, 6.465], [1.912, 5.741, 11.579], [8.288, 2.269, 6.825], [9.603, 7.659, 13.902], [3.152, 6.796, 11.672], [4.352, 8.14, 20.049], [7.946, 8.21, 10.696], [9.252, 4.658, 5.975], [2.946, 2.609, 7.746], [0.332, 9.541, 6.314], [4.455, 8.694, 12.818], [2.288, 4.052, 8.074], [7.985, 3.82, 6.507], [8.599, 2.178, 9.461], [7.716, 2.731, 10.69], [4.647, 9.438, 7.546], [2.826, 10.414, 9.658], [0.233, 6.815, 6.292], [1.908, 10.267, 8.264], [6.268, 4.406, 8.75], [8.918, 1.454, 8.063], [4.84, 5.424, 6.142], [10.376, 4.064, 15.334], [10.433, 8.205, 8.541], [1.698, 8.434, 13.121], [6.59, 3.801, 10.204], [7.622, 9.087, 7.82], [9.172, 7.154, 10.631], [4.16, 0.255, 6.693], [5.475, 5.844, 8.717], [9.792, 2.444, 12.643], [4.175, 7.852, 7.299], [10.364, 5.351, 6.93], [8.543, 8.26, 6.767], [1.026, 4.237, 7.073], [0.698, 7.304, 13.79], [7.84, 5.556, 13.051], [4.233, 2.712, 5.549], [7.0, 1.438, 11.35], [5.255, 3.833, 6.164], [4.995, 7.644, 23.859], [6.719, 0.705, 27.461], [8.867, 2.46, 23.5], [6.722, 4.205, 27.471], [1.468, 0.703, 27.462], [10.337, 0.744, 23.866], [2.764, 9.446, 27.092], [8.441, 10.36, 18.626], [8.793, 5.972, 23.436], [9.49, 2.453, 25.702], [2.558, 7.89, 23.217], [7.429, 5.836, 21.907], [2.568, 0.596, 23.537], [9.161, 7.705, 27.514], [6.768, 5.952, 25.509], [6.289, 4.173, 22.255], [10.308, 4.204, 23.876], [6.764, 9.455, 25.504], [3.59, 5.958, 23.411], [7.824, 0.619, 23.643], [4.912, 5.907, 21.914], [2.167, 5.826, 21.88], [6.768, 2.462, 25.507], [7.501, 2.51, 21.985], [1.023, 4.147, 22.232], [1.516, 5.949, 25.509], [2.766, 2.449, 27.095], [6.72, 7.706, 27.463], [9.051, 9.486, 23.481], [5.015, 4.229, 23.88], [8.016, 9.452, 27.088], [4.236, 9.448, 25.702], [0.102, 0.703, 25.988], [8.017, 2.451, 27.092], [10.141, 5.864, 21.932], [8.017, 5.952, 27.094], [2.765, 5.947, 27.097], [0.101, 7.702, 25.988], [3.91, 7.699, 27.519], [6.326, 0.839, 22.189], [3.914, 4.198, 27.521], [0.24, 0.412, 20.078], [5.35, 7.7, 25.992], [10.234, 7.62, 23.882], [4.239, 5.95, 25.709], [1.034, 0.841, 22.148], [1.468, 7.699, 27.464], [0.105, 4.202, 25.992], [4.963, 2.429, 22.024], [3.872, 9.468, 23.449], [9.161, 0.7, 27.513], [9.488, 9.453, 25.696], [1.715, 1.367, 16.418], [3.909, 0.694, 27.515], [1.519, 2.459, 25.508], [5.057, 0.731, 23.892], [2.805, 10.036, 21.317], [10.218, 2.446, 21.992], [6.196, 7.499, 21.918], [5.355, 4.202, 25.996], [1.514, 4.065, 15.46], [3.587, 2.434, 23.47], [7.815, 4.213, 23.737], [4.241, 2.452, 25.708], [1.514, 9.45, 25.505], [9.164, 4.2, 27.515], [5.35, 0.7, 25.989], [0.099, 9.395, 22.122], [0.907, 7.446, 22.096], [1.472, 4.202, 27.47], [2.222, 2.489, 21.867], [9.489, 5.952, 25.705], [2.889, 10.046, 18.544], [9.618, 8.296, 19.808], [2.92, 7.698, 16.073], [2.535, 4.184, 23.67], [8.115, 6.441, 14.425], [2.448, 4.181, 11.626], [5.63, 8.888, 17.619], [6.219, 2.504, 17.743], [9.273, 9.928, 20.005], [5.561, 2.481, 19.279], [3.234, 9.3, 15.716], [2.917, 9.018, 19.861], [2.848, 7.488, 17.762], [9.762, 5.501, 15.061], [9.077, 1.003, 12.892], [8.736, 2.51, 19.262], [6.756, 7.741, 14.201], [3.889, 2.503, 19.128], [8.608, 5.153, 18.813], [6.111, 3.934, 20.1], [0.45, 4.037, 19.666], [2.526, 2.494, 15.47], [5.775, 6.197, 18.033], [4.036, 2.813, 16.117], [5.399, 9.454, 22.09], [1.544, 7.957, 20.132], [6.914, 7.889, 20.036], [1.313, 7.202, 15.329], [7.342, 5.623, 15.66], [6.583, 7.652, 18.265], [2.697, 1.898, 13.903], [9.905, 3.529, 16.838], [7.798, 7.917, 23.174], [8.03, 7.627, 17.381], [9.588, 3.813, 18.642], [8.175, 10.149, 21.414]]}, "structure_after_r2SCAN": {"cell_angstrom": [10.5, 10.5, 33.0], "elements": "O O Si O O Si O Si Si O O O Si O O O O O O O O O O Si O O O O O Si Si O Si Si O O O O Si O O O O Si Si O Si Si Si O O Si Si O Si O O O Si O O O Si O Si O O Si O O O Si O O Hf O O O Hf O Hf O O O O O O Hf O O Hf O O O O O Hf O Hf O Hf O Hf O Hf Hf O Hf Hf Hf O Hf O O Hf O O Hf O Hf O Hf O O O O O O O O Hf Hf O Hf O O O O Hf O Hf O O O O O Tc O Tc O O O Tc Tc O Tc O O O O O O O O O Tc O O O O O O O Tc O O O O Tc O", "tags": "101110010000011110111100011001100101111000100010100000101101001000011010121221211211122112111121122211222212222121212122112212211112111222211212111111111111111111111111111111111111", "positions_angstrom": [[6.74, 7.796, 11.652], [4.267, 9.809, 9.087], [1.9, 2.831, 10.795], [10.15, 3.075, 14.028], [0.623, 2.307, 11.645], [1.011, 0.326, 7.04], [6.202, 9.382, 7.166], [7.844, 0.282, 12.156], [4.406, 6.244, 7.508], [1.91, 1.123, 5.938], [3.037, 5.492, 7.899], [6.726, 3.792, 5.479], [10.164, 8.204, 6.927], [1.102, 6.334, 10.255], [6.386, 1.192, 19.469], [4.175, 6.406, 15.012], [8.726, 3.362, 11.773], [7.624, 4.59, 7.897], [2.591, 9.391, 10.888], [6.778, 10.027, 13.109], [0.994, 5.995, 12.862], [2.714, 1.452, 10.317], [8.337, 10.475, 8.157], [10.288, 6.881, 9.468], [7.386, 8.302, 9.205], [1.554, 3.665, 9.456], [8.492, 9.674, 11.165], [5.408, 3.419, 7.76], [9.9, 5.67, 8.462], [3.045, 8.374, 12.076], [6.115, 8.551, 12.952], [10.489, 1.35, 7.745], [3.357, 1.663, 6.465], [1.935, 5.765, 11.54], [8.288, 2.269, 6.825], [9.688, 7.739, 13.927], [3.184, 6.808, 11.624], [4.704, 8.206, 19.629], [7.968, 8.218, 10.689], [9.252, 4.658, 5.975], [2.946, 2.609, 7.746], [0.332, 9.541, 6.314], [4.505, 8.697, 12.764], [2.288, 4.052, 8.074], [7.985, 3.82, 6.507], [8.599, 2.178, 9.461], [7.706, 2.723, 10.686], [4.647, 9.438, 7.546], [2.834, 10.426, 9.651], [0.233, 6.815, 6.292], [1.908, 10.267, 8.264], [6.268, 4.406, 8.75], [8.918, 1.454, 8.063], [4.84, 5.424, 6.142], [10.654, 4.149, 15.109], [10.433, 8.205, 8.541], [1.774, 8.439, 13.116], [6.579, 3.789, 10.2], [7.622, 9.087, 7.82], [9.187, 7.16, 10.63], [4.16, 0.255, 6.693], [5.475, 5.844, 8.717], [9.81, 2.45, 12.584], [4.175, 7.852, 7.299], [10.364, 5.351, 6.93], [8.543, 8.26, 6.767], [1.026, 4.237, 7.073], [0.76, 7.325, 13.785], [8.073, 5.766, 12.967], [4.233, 2.712, 5.549], [7.003, 1.426, 11.354], [5.255, 3.833, 6.164], [5.353, 7.8, 23.282], [7.047, 0.869, 26.895], [9.187, 2.629, 22.951], [7.05, 4.369, 26.905], [1.796, 0.867, 26.895], [10.669, 0.887, 23.302], [3.092, 9.61, 26.526], [8.777, 10.821, 18.017], [9.107, 6.147, 22.869], [9.817, 2.617, 25.136], [2.909, 8.086, 22.672], [7.746, 6.01, 21.338], [2.914, 0.725, 22.949], [9.489, 7.869, 26.947], [7.095, 6.116, 24.943], [6.613, 4.34, 21.692], [10.624, 4.381, 23.322], [7.092, 9.619, 24.938], [3.933, 6.118, 22.863], [8.151, 0.771, 23.051], [5.238, 6.056, 21.351], [2.494, 6.012, 21.373], [7.096, 2.626, 24.941], [7.826, 2.678, 21.436], [1.364, 4.316, 21.691], [1.844, 6.113, 24.943], [3.094, 2.613, 26.529], [7.048, 7.87, 26.896], [9.379, 9.655, 22.897], [5.354, 4.394, 23.322], [8.343, 9.616, 26.522], [4.564, 9.612, 25.136], [0.43, 0.867, 25.422], [8.344, 2.615, 26.526], [10.462, 6.058, 21.385], [8.344, 6.116, 26.528], [3.093, 6.111, 26.531], [0.429, 7.866, 25.422], [4.237, 7.863, 26.953], [6.654, 1.015, 21.6], [4.242, 4.362, 26.955], [0.58, 0.702, 19.521], [5.678, 7.864, 25.425], [10.55, 7.804, 23.326], [4.566, 6.114, 25.142], [1.362, 1.006, 21.593], [1.796, 7.863, 26.898], [0.433, 4.366, 25.426], [5.288, 2.601, 21.46], [4.245, 9.633, 22.913], [9.488, 0.864, 26.946], [9.815, 9.617, 25.13], [2.54, 1.642, 16.071], [4.236, 0.858, 26.949], [1.846, 2.623, 24.942], [5.401, 0.904, 23.325], [3.156, 10.209, 20.679], [10.548, 2.608, 21.468], [6.508, 7.657, 21.317], [5.683, 4.366, 25.429], [1.798, 4.196, 14.996], [3.921, 2.59, 22.91], [8.135, 4.388, 23.165], [4.569, 2.616, 25.142], [1.842, 9.614, 24.939], [9.492, 4.364, 26.949], [5.678, 0.864, 25.423], [0.408, 9.556, 21.501], [1.241, 7.623, 21.593], [1.799, 4.366, 26.904], [2.551, 2.645, 21.337], [9.816, 6.116, 25.139], [3.269, 9.962, 17.924], [9.969, 8.65, 18.99], [3.168, 7.485, 15.816], [2.884, 4.346, 23.122], [8.218, 6.503, 14.444], [2.456, 4.2, 11.603], [6.007, 9.112, 17.142], [6.72, 2.701, 17.137], [9.605, 10.245, 19.344], [5.951, 2.688, 18.623], [3.628, 9.045, 15.442], [3.27, 9.076, 19.335], [3.256, 7.258, 17.5], [9.929, 5.554, 15.01], [9.099, 1.017, 12.874], [9.046, 2.92, 19.005], [6.762, 7.696, 14.215], [4.295, 2.729, 18.346], [9.214, 5.525, 18.317], [6.452, 4.111, 19.518], [0.925, 4.261, 19.38], [3.009, 2.776, 14.927], [6.002, 6.409, 17.462], [4.546, 3.345, 15.271], [5.75, 9.629, 21.52], [1.852, 8.088, 19.604], [7.322, 8.0, 19.4], [1.434, 7.194, 15.304], [7.503, 5.407, 15.483], [6.921, 7.798, 17.659], [2.999, 2.045, 13.406], [10.456, 3.552, 16.655], [8.125, 8.103, 22.563], [8.278, 7.673, 16.594], [10.048, 4.082, 18.356], [8.512, 10.336, 20.773]]}, "run_times": ["melt and quench of 2 cells with the learned potential PET-MAD, 64 runs (180 atoms): 2,883 to 8,793 s each on 4 vCPUs (AMD EPYC, Intel Xeon).", "r²SCAN relaxation, 114 runs (180 atoms): 167 to 1,161 s each on 16 vCPUs (AMD EPYC, Intel Xeon).", "HSE06 single point, 4 runs (180 atoms): 916 to 1,909 s each on 16 vCPUs (AMD EPYC, Intel Xeon).", "r²SCAN relaxation (180 atoms): 895 s on 16 vCPUs (AMD EPYC)."]}